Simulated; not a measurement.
{"formula": "Na3Tl3SnCl8", "space_group": "R-3m", "property": "Mössbauer parameters", "of": {"nucleus": "119Sn"}, "method": {"name": "r²SCAN+rVV10", "program": "dft", "known_error": "In our tests its isomer shifts missed 27 measured ones by 0.12 mm/s on average, and its splittings were typically a quarter off, and too large for tin(II)."}, "notes": ["The parameters are for atoms at rest. Velocities are for the γ ray of 23.87 keV. The splitting has the sign of eQVzz, for the excited level's tabulated quadrupole moment Q of −132 mb (Stone, IAEA, INDC(NDS)-0833, 2021).", "The isomer shift is against CaSnO₃ or SnO₂, from the density at the nucleus by a straight line that is fitted to the measured shifts of 27 sites. How well it ranks similar crystals hasn't been tested.", "Spin–orbit coupling is left out, which can move the gradients at and beside Tl and Sn. In our tests it moved some heavy elements' by next to nothing, and Bi's in Bi₂Se₃ by over half.", "The remaining notes are on the crystal's structure and ground state.", "Without spin–orbit coupling, the gap in r²SCAN+rVV10 of a halide of Tl or Pb is typically about 10% too narrow.", "With spin–orbit coupling a gap in r²SCAN+rVV10 is usually too narrow, so it needn't be nearer the real one than the gap without."], "values": {"sites": {"Sn": {"isomer_shift_mm_per_s": 4.39, "quadrupole_splitting_mm_per_s": -0.08, "Vzz_1e21_V_per_m2": 1.01, "asymmetry": 0, "Vzz_axis": "along c"}}}, "structure": {"cell": {"a": 8.167, "c": 22.001}, "sites": [["Na", "9d", 0.5, 0, 0.5], ["Tl", "9e", 0.5, 0, 0], ["Sn", "3b", 0, 0, 0.5], ["Cl", "6c", 0, 0, 0.2364], ["Cl", "18h", 0.1688, 0.8312, 0.5704]], "relaxed_in": "r²SCAN+rVV10", "starting_structure": "a calculated one from the Alexandria database"}, "ground_state": {"method": "r²SCAN+rVV10", "program": "dft", "energy_above_hull_meV_per_atom": 52, "magnetic_order": "none"}, "notes_on_the_results": {"notes": ["By Löwdin's projections, Sn's valence shell holds 1.94 s and 1.34 p electrons, of which the p orbital along the axis of Vzz holds 0.43 electrons, and the two across it 0.45 each on average. These counts move charge from anions to cations, so they compare only between sites with like neighbours, and to about 0.03 electron. In our tests an imbalance of under 0.2 electron followed the gradient poorly. In a few test crystals an s electron was worth about +3.6 mm/s of shift, and a p electron −0.4."]}, "run_times": {"this_property": ["r²SCAN+rVV10 single point with electric field gradients (15 atoms, 98 k-points): 20 s on 4 vCPUs (AMD EPYC).", "r²SCAN+rVV10 single point (15 atoms, 98 k-points): 31 s on 4 vCPUs (Intel Xeon).", "Together these used 3.4 vCPU-minutes."]}}